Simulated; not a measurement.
{"formula": "SmNi2Sb2", "space_group": "P4/nmm", "property": "optical response and colour of a metal", "method": {"name": "r²SCAN", "program": "our DFT code", "known_error": "In our tests on 21 metals, its reflectance near 633 nm missed the measured one by 4 percentage points in the median, but by 19 to 28 in copper, TiN and AuAl₂, and in an earlier test by 38 in VN."}, "notes": ["The spectrum is that of independent particles, without local fields or spin–orbit coupling. The free electrons' damping isn't calculated, but taken as 0.1 eV. The transitions between bands are smeared by 0.1 eV, and their lifetimes, which would smooth peaks and dips, are left out.", "A reflectance is a flat surface's at normal incidence, and the colour is that of its mirror reflection in daylight. They and ε are means over polarisations. The film is free-standing and has that mean ε, and the sunlight is AM1.5G. The sphere is far smaller than the wavelength, and a value for a range is a mean over photon energy.", "The 4f electrons of Sm are held in the core, so every transition from or to them is missing.", "The lowest plasmon is taken as the first energy at which ε₁ rises through zero with an ε₂ under 2, or under 5 if that zero is sharp. The strongest peak of energy loss can lie far higher. Over 8 eV ε₁ often grazes zero, so the plasmon can be many eV wide, and another zero could have counted. Its energy hasn't been tested against measurement.", "The remaining notes are on the crystal's structure and ground state.", "Sm is calculated as trivalent, with its 4f electrons held in the core, so their moment and levels are left out. Its PAW file is pslibrary's, regenerated with an added f projector that was set by agreement with VASP.", "The ground state's values with spin–orbit coupling are our DFT code's without it, plus the changes that VASP finds in r²SCAN, since our DFT code can't add it with our PAW files that hold 4f electrons in the core."], "caution": "The crystal's structure or ground state is in some doubt; see the notes after the results.", "values": {"unscreened_plasma_energy_of_free_electrons_eV": 3.92, "least_unscreened_plasma_energy_over_polarisations_eV": 3.49, "polarisation_of_plasmon_and_onset": "across c", "lowest_plasmon_eV": 15.61, "interband_onset_eV": null, "reflectance_percent": {"450 nm": 47, "550 nm": 51, "633 nm": 53, "650 nm": 53}, "permittivity_at_633_nm": {"ε1": 0.06, "ε2": 19}, "interband_ε2": {"0.5 eV": 51, "0.75 eV": 48, "1 eV": 26, "1.25 eV": 21, "1.5 eV": 19, "2 eV": 18, "3 eV": 11, "5 eV": 8.4}, "colour_CIELAB": {"L*": 77, "a*": -1, "b*": 4, "C*": 4}, "sunlight_absorbed_by_an_opaque_piece_percent": 44, "daylight_through_a_10_nm_film_percent": 26, "width_of_hyperbolic_range_eV": 0.0, "absorption_of_a_small_sphere_in_water_um2_per_um3": {"400 to 700 nm": 17, "700 to 1350 nm": 6.6}, "mean_interband_ε2_from_800_to_2500_nm": 32}, "structure": {"origin_choice": 2, "cell": {"a": 4.432, "c": 9.908}, "sites": [["Sm", "2c", 0.25, 0.25, 0.2378], ["Ni", "2a", 0.75, 0.25, 0], ["Ni", "2c", 0.25, 0.25, 0.6237], ["Sb", "2b", 0.75, 0.25, 0.5], ["Sb", "2c", 0.25, 0.25, 0.874]], "relaxed_in": "r²SCAN", "starting_structure": "a calculated one from the Materials Project"}, "ground_state": {"method": "r²SCAN", "program": "our DFT code", "energy_above_hull_meV_per_atom": 26, "magnetic_order_without_4f_moments": "none"}, "notes_on_the_results": {"notes": ["The free electrons' plasma energy is 3.92 eV (4.1 across c and 3.5 along c). The plasmon is given for light polarised across c, where the crystal conducts best. That polarisation's ε₁ first rises through zero at 1.76 eV, but with an ε₂ of 22 that is too damped to count as a plasmon. The lowest zero that is sharp, or has little loss, is the plasmon at 15.61 eV.", "Up to 8 eV, the mean ε₂ of the transitions between bands has local peaks of 13 at 3.9 eV and 10 at 5.7 eV. For light polarised across c, the ε₂ of the transitions between bands is already over 1 at 0.3 eV, the lowest energy that is looked at, so no onset is given. A clear window, in which it stays under 1 just above the plasmon, is looked for only where the plasmon lies under 5 eV.", "At 633 nm, by axis, ε is −2.0 + 21i across c and 4.2 + 15i along c. Depending on the polarisation, it reflects 56% across c and 46% along c, a contrast of 11 points by the unrounded values.", "The absorption of a small sphere of it in water has no strong, clear peak between 0.5 and 5 eV, but rises to 53 μm² per μm³ by 5 eV. The sphere's plasmon needs ε₁ near −3.5 and a small ε₂.", "From 1.77 eV to 3.04 eV, ε₁ is negative for one polarisation and positive for another, and that is the widest of several such stretches. But to count as hyperbolic it has to be larger in size than ε₂ in both, and no such range is 0.05 eV wide. Within that stretch it comes nearest at 2.41 eV, where ε is −2.9 + 16i across c and 2.7 + 15i along c.", "The remaining notes are on the crystal's structure and ground state.", "Learned potentials relaxed some other structures of this formula and put them higher, and DFT didn't calculate them, so one may still be lower."]}, "run_times": {"this_property": ["Our DFT code, r²SCAN single point with independent-particle optics (10 atoms, 294 k-points, 87 empty bands): 43 min on 4 vCPUs (AMD EPYC)."]}}